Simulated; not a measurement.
{"formula": "BaMoO4", "space_group": "I4_1/a", "property": "Seebeck coefficient against doping and temperature", "of": {"carriers": "electrons"}, "method": {"name": "Boltzmann equation at a constant relaxation time, on HSE06's bands with spin–orbit coupling, as our own script fitted them to its levels and r²SCAN's", "program": "The DFT code and BoltzTraP2 26.3.1", "known_error": "In our only tests with gaps over 1 eV in r²SCAN, on three oxides and TiCoSb, whose gaps reach 2.2 eV, it fell short of all 14 measured coefficients, typically by a third."}, "notes": ["BoltzTraP2 interpolated the bands from 102 k-points that symmetry leaves distinct, and misses further points near the edges by about 2 meV.", "Each mass is that of one parabolic band with as many electrons and the same conductivity or Seebeck coefficient.", "The values without an axis are for grains of all orientations side by side.", "While one sign of carrier conducts, the coefficient depends on how the relaxation time changes with energy, and not on its length. The second set of values has scattering in proportion to the density of states, which in doped crystals missed measurements by more, nearly always falling short, and sometimes had the wrong sign.", "Doping only moves the Fermi level in the static crystal's bands, which is crude at 10²¹ per cm³. Phonon drag and polarons are left out, and whether the crystal can be so doped or so heated isn't calculated.", "The remaining notes are on the crystal's structure and ground state.", "In a wide-gap oxide of Ti, V, Nb, Ta, Mo or W, the gap in r²SCAN is typically 0 to 15% below the measured edge of absorption, by our tests."], "caution": "Some of these results are doubtful; see the notes after them.", "values": {"net_doping_per_cm3": [1e+18, 1e+19, 1e+20, 1e+21], "seebeck_coefficient_microvolt_per_K": {"300 K": [-693, -495, -302, -138], "600 K": [-793, -595, -398, -207], "900 K": [-835, -637, -439, -242]}, "seebeck_coefficient_with_scattering_by_density_of_states_microvolt_per_K": {"300 K": [-609, -411, -220, -57], "600 K": [-718, -520, -323, -138], "900 K": [-778, -579, -382, -189]}, "seebeck_coefficient_by_axis_microvolt_per_K": {"a": {"300 K": [-692, -494, -300, -136], "600 K": [-791, -592, -395, -204], "900 K": [-830, -632, -434, -237]}, "c": {"300 K": [-711, -514, -324, -168], "600 K": [-835, -637, -440, -251], "900 K": [-898, -700, -502, -308]}}, "conductivity_over_relaxation_time_1e18_per_ohm_m_s": {"300 K": [0.0097, 0.097, 0.95, 8.1], "600 K": [0.0065, 0.065, 0.64, 5.8], "900 K": [0.0047, 0.047, 0.47, 4.4]}, "conductivity_over_relaxation_time_by_axis_1e18_per_ohm_m_s": {"a": {"300 K": [0.014, 0.14, 1.4, 12], "600 K": [0.0092, 0.092, 0.91, 8.2], "900 K": [0.0066, 0.066, 0.65, 6.1]}, "c": {"300 K": [0.0013, 0.013, 0.13, 1.2], "600 K": [0.0011, 0.011, 0.11, 1.1], "900 K": [0.001, 0.01, 0.1, 1.0]}}, "fermi_level_above_the_conduction_band_bottom_eV": {"300 K": [-0.14, -0.08, -0.02, 0.06], "600 K": [-0.35, -0.24, -0.12, 0.01], "900 K": [-0.6, -0.42, -0.24, -0.05]}, "conductivity_mass_in_electron_masses": {"300 K": [2.9, 2.9, 3.0, 3.5], "600 K": [4.3, 4.3, 4.4, 4.8], "900 K": [6.0, 6.0, 6.0, 6.4]}, "seebeck_mass_in_electron_masses": {"300 K": [4.7, 4.7, 4.8, 5.4], "600 K": [5.1, 5.1, 5.1, 5.1], "900 K": [4.7, 4.7, 4.7, 4.6]}, "highest_power_factor_over_relaxation_time_1e10_W_per_m_K2_s": {"300 K": 15, "600 K": 25, "900 K": 26}, "doping_at_that_power_factor_per_cm3": {"300 K": 1e+21, "600 K": 1e+21, "900 K": 1e+21}, "seebeck_coefficient_at_that_power_factor_microvolt_per_K": {"300 K": -138, "600 K": -207, "900 K": -242}, "gap_of_these_bands_eV": 5.58}, "structure": {"origin_choice": 2, "cell": {"a": 5.615, "c": 12.761}, "sites": [["Ba", "4a", 0, 0.25, 0.125], ["Mo", "4b", 0, 0.25, 0.625], ["O", "16f", 0.1209, 0.0177, 0.7025]], "relaxed_in": "r²SCAN", "starting_structure": "a measured one from the Crystallography Open Database"}, "ground_state": {"method": "r²SCAN", "program": "dft", "energy_above_hull_meV_per_atom": 0, "magnetic_order": "none"}, "notes_on_the_results": {"notes": ["The bands are r²SCAN's, corrected by a fit to HSE06's own levels at 36 k-points. Near the edges the fit misses a point that is left out of it by about 1 meV, on average.", "The bands have a gap of 5.58 eV, against a gap of 4.50 eV in r²SCAN with spin–orbit coupling.", "Within 0.3 eV of their bottom, the conduction bands have minima at Γ (one valley), at the zone-boundary point k = (0, 0, 1) (one valley, 0.03 eV higher), at a point near k = (0.4, 0.39, 0.85) (4 valleys, 0.10 eV higher) and at the zone-boundary point k = (0, 0, 1) (one valley, shared by 2 bands, 0.25 eV higher). Here k is in the reciprocal axes of the conventional cell. Valleys with a barrier of under 15 meV between them count as one.", "The highest power factor is sought among the dopings of 10¹⁷ to 10²¹ per cm³ that give the coefficient the carriers' own sign, and leave the Fermi level within 0.5 eV of the gap. At 300, 600 and 900 K it is still rising at one of those limits.", "The remaining notes are on the crystal's structure and ground state.", "Learned potentials relaxed some other structures of this formula and put them higher, and DFT didn't calculate them, so one may still be lower."]}, "run_times": {"this_property": ["r²SCAN+SOC single point with band energies, 4 runs (12 atoms, 4×4×4 k-mesh): from 9 s (bands at 6 k-points) to 65 s (bands at 83 k-points) on 16 vCPUs, summing to 1.9 min.", "Gaussian-process model of a hybrid's correction to the bands, 3 runs: 1 to 2 s each on 4 vCPUs (Intel Xeon), summing to 4 s.", "HSE06+SOC single point with band energies, 2 runs (12 atoms, 3×3×3 k-mesh, light settings): 5.5 min (bands at 12 k-points) and 9.4 min (bands at 18 k-points) on 16 vCPUs.", "BoltzTraP2, band interpolation and Boltzmann transport (12 atoms, 14 bands, 102 irreducible k-points): 5 s on 4 vCPUs (Intel Xeon).", "BoltzTraP2, band interpolation and search for valleys (12 atoms, 14 bands, 102 irreducible k-points): 2 s on 4 vCPUs (Intel Xeon).", "Together these used 4.5 vCPU-hours."]}}